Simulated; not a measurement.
{"formula": "Ba2CoF6", "space_group": "C2/m", "property": "altermagnetism and spin splitting", "method": {"name": "r²SCAN+U (U = 2.3 eV on Co)", "program": "dft", "known_error": "Its classing of a given order agreed with a second analysis for all 137 antiferromagnets in our tests, so it is as sure as the calculated order and structure."}, "notes": ["These values belong to the calculated collinear order, which may well not be the real one, and another order would have others.", "The remaining notes are on the crystal's structure and ground state.", "In our tests on five chlorides and bromides, the gap in r²SCAN with a U was up to 1.5 eV too narrow. We have tested no fluoride, whose gap may be several eV too narrow.", "r²SCAN+U can choose the wrong magnetic order, or give one to a crystal that really has none.", "With a U, an order of the d orbitals can distort a crystal far more than it really does."], "caution": "The crystal's structure or ground state is in some doubt; see the notes after the results.", "structure": {"cell": {"a": 10.126, "b": 5.67, "c": 6.056, "beta": 126.29}, "sites": [["Ba", "4i", 0.247, 0, 0.7452], ["Co", "2a", 0, 0, 0], ["F", "4i", 0.2405, 0, 0.3086], ["F", "8j", 0.0346, 0.2449, 0.7991]], "relaxed_in": "r²SCAN+U (U = 2.3 eV on Co)", "starting_structure": "a calculated one from the Alexandria database"}, "values": {"is_altermagnet": false, "largest_spin_moment_within_a_sphere_μB": 2.61}, "ground_state": {"method": "r²SCAN+U", "program": "dft", "energy_above_hull_meV_per_atom": 62, "magnetic_order": "antiferromagnetic", "kind_of_order_is_decided_in_this_method": false}, "notes_on_the_results": {"notes": ["In the calculated order, spins are opposed in all of the Co–Co pairs at 5.67 Å and in half at 5.80 Å. The real crystal's pattern can be another.", "It isn't an altermagnet, since a translation takes one spin's atoms to the other's, which makes the two spins' bands the same at every k-point. None of the orders that were searched is one.", "The remaining notes are on the crystal's structure and ground state.", "The crystal's relaxation began in space group I4/mmm with 9 atoms in the primitive cell, and didn't keep that symmetry.", "Another structure of this formula, one built by analogy with a form of Ba₂CuF₆, in space group Cmce, lies 61 meV per atom below the crystal.", "Another structure of this formula, one from the Materials Project in space group I4/mmm, lies 55 meV per atom below the crystal.", "The magnetic order is undecided, since the lowest states are too close to rank with confidence.", "The gap depends on the order: in r²SCAN+U and on the same k-points, another state, with a net moment of 3.0 μB per formula unit, has a gap that is 0.07 eV narrower."]}}